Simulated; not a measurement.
{"formula": "ZrNbZn4", "space_group": "F-43m", "property": "magnetic ground state among collinear orders", "method": {"name": "r²SCAN", "program": "dft", "known_error": "On metals with no moment on V to Ni or in an f shell in our tests, it told rightly whether a magnet has a net moment or is an antiferromagnet in 4 of 7, gave moments to 7 of 18 that have no magnetic order, and made weak magnets' moments several times too large. Its competing phases and elements may have used any of our builds. Put on one zero, their energies agreed within 0.13 meV per atom in nine of ten, but about one magnetic run in fifty ended in another state."}, "notes": ["The moments are spins alone, and a site's is that within a sphere whose radius is about 0.4 of its atom's shortest bond.", "r²SCAN can give a metal moments that are too large, or that the real one lacks, and can choose the wrong order."], "caution": "Some of these results are doubtful; see the notes after them.", "values": {"magnetic_order": "antiferromagnetic", "kind_of_order_is_decided_in_this_method": true, "net_moment_μB_per_formula_unit": 0.0, "site_moments_μB": {"Zr": [0.37, -0.37], "Nb": [0.88, -0.88]}, "list_of_orders": [{"order": "the ground state's order (spins opposed in 1/4 of the Nb–Zr pairs at 3.13 Å, half of the Nb–Nb pairs at 5.10 Å and all at 7.22 Å)", "energy_meV_per_magnetic_atom": -40}, {"order": "spins opposed in 2/3 of the Nb–Nb pairs at 5.10 Å and 1/3 at 7.22 Å (no moment on Zr)", "energy_meV_per_magnetic_atom": -6.2}, {"order": "parallel spins", "energy_meV_per_magnetic_atom": 0}]}, "structure": {"cell": {"a": 7.216}, "sites": [["Zr", "4a", 0, 0, 0], ["Nb", "4c", 0.25, 0.25, 0.25], ["Zn", "16e", 0.6245, 0.6245, 0.6245]], "relaxed_in": "r²SCAN", "starting_structure": "a calculated one from the Alexandria database"}, "ground_state": {"method": "r²SCAN", "program": "dft", "energy_above_hull_meV_per_atom": 23}, "notes_on_the_results": {"notes": ["By their coarse meshes of k-points, the list's energies can be several meV off.", "Spins are opposed in half of the Nb–Nb pairs at 5.10 Å and in all at 7.22 Å. The spins form alternating (111) layers, 4.2 Å apart.", "This is the lowest state found from five collinear starts. The list's distances and energies, per Nb, are from rougher runs with fewer k-points, on the structure relaxed from parallel spins. With the two compared states relaxed and with the full k-points, this state lies 44 meV per Nb below parallel spins. The list leaves out further states, from +11.5 up.", "In its magnetic order, a distortion strains the crystal by up to 0.9% and shifts atoms by up to 0.03 Å, which is averaged out in the structure that is given."]}}